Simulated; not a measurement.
{"property": "binding energies and charge levels of a defect pair", "host": "monoclinic HfO₂", "formula": "HfO2", "space_group": "P2_1/c", "defect": "F on a site of O next to an interstitial H", "symbol": "F_O–H_i", "method": "The defects' values and the gaps are calculated by DFT, and not measured. The main ones are the hybrid HSE06's, with PBE0's and r²SCAN's beside them where those were obtained. The program is the DFT code, a plane-wave PAW code, at 420 eV, with one mean-value k-point in each supercell. In every functional the cell is held at r²SCAN's lattice, and the host's sites and the distances between them are r²SCAN's. At each charge r²SCAN relaxed many starts in the small cell (sites, bonds made or broken, spins and random moves), and the best of those in the main cell. HSE06 then relaxed the best few at the charges that might be stable, with further starts where a carrier might settle on one atom. PBE0, whose gap is wider, relaxed HSE06's lowest states again. Charged cells have Kumagai and Oba's correction (Phys. Rev. B 89, 195205), by our own code, with the static permittivity. Band edges are the perfect crystal's in the same functional, a hybrid's from a coarse mesh plus r²SCAN's change to a fine one, and they aren't shifted to the measured gap. As a check of the size, r²SCAN's lowest structures were relaxed again in the large cell. There is no spin–orbit coupling, dispersion term or vibrational energy. Each run's spin is collinear and fixed. Open shells with no net spin were tried only on dangling bonds in a covalent crystal, or where some moments had turned over by themselves. Holes on separate anions were mostly tried only with parallel spins, so their net spin is undecided.", "known_error": "Against 60 measured levels of pairs, most of them in Si and none a deep one in an oxide, this method's HSE06 missed by 0.09 eV on average and by at most 0.42, so close levels or spins may be in the wrong order, and 14 of the 60 came out metastable or at or beyond a band's edge. Against 18 measured binding energies HSE06 missed by 0.21 eV on average and by at most 0.74, nearly always binding too strongly. Other functionals' values weren't checked against measurements. Levels in wide-gap oxides and nitrides are probably less sure, since they move with the share of exact exchange. The large cell moved about 95% of r²SCAN's levels and bindings by 0.09 eV or less, though it tends to move a layered host's further. Searching 61 defects again, with three times the random moves, found a lower state in HSE06 for 5 of them, by 0.2 to 0.5 eV, and at 7 of 183 stable charges.", "definitions": "The two parts are nearest neighbours of their kinds of site, and an interstitial lies beside its partner or on an atom beside it. A binding energy is the separate parts' energy less the pair's, so it's positive where they attract. At a fixed charge the parts share it in the cheapest way that their counted states allow, which may leave a hole (h⁺) or an electron (e⁻) to the crystal. At a given Fermi level each has its own stable charge, and electrons come and go at that level. A neutral defect is the lowest of its neutral state and its charged ones with their carriers given to the crystal, at the band's edge or self-trapped. Each charge has the lowest sites, shape and spin that were found for it, so a level may join states on unlike sites. Levels are thermodynamic. Stable charges, structures and unlabelled values are HSE06's. A level at or just beyond an edge is of a localised state, and may lie inside the real gap, above all where HSE06's is too narrow. Another functional's values are for the same charges, from its own valence band, and may lie outside its own gap. They're left out where no such state was obtained in it, or its lowest isn't counted. A state isn't counted if a carrier has over 30% of its weight spread on the far half of the atoms, so shallow, hydrogen-like levels are missing, and such a donor or acceptor shows as charged across the gap. Nor is one in which the host breaks down at an extreme charge, by joining its anions with more holes than the parts bring or by further atoms leaving their sites, though most that have a milder charge's shape do count, as do most pairs with v_O at +2. Such states weren't searched in full. A state's energy is its cell's less the perfect cell's, with its electrons exchanged at the valence band's top and no reservoir for its atoms. Its nearest atoms are in Å from its middle. An atom's moment is the spin in its share of the cell, which can be a neighbour's dangling bond's. A small v is a vacancy.", "notes_with_values_in_HSE06_unless_they_name_another_method": ["Some of these results are doubtful; see the notes after them."], "band_gap_eV": {"HSE06": 5.69, "PBE0": 6.45, "r2SCAN": 4.59}, "binding_energies": {"at_fixed_charge": [{"reaction": "F_O(+1) + H_i(+1) → F_O–H_i(+2)", "binding_eV": {"HSE06": -0.14, "PBE0": -0.14, "r2SCAN": -0.13, "r2SCAN_in_the_large_cell": -0.12}}, {"reaction": "F_O(+1) + H_i(-1) → F_O–H_i(0)", "binding_eV": {"HSE06": 0.43, "PBE0": 0.44, "r2SCAN": 0.44, "r2SCAN_in_the_large_cell": 0.44}}, {"reaction": "F_O(-1) + H_i(-1) → F_O–H_i(-2)", "binding_eV": {"HSE06": 0.56, "PBE0": 0.58, "r2SCAN": 0.47}}], "by_fermi_level_in_HSE06": [{"fermi_level": "the host's own trapped hole's", "reaction": "F_O(+1) + H_i(+1) → F_O–H_i(+2)", "binding_eV": {"HSE06": -0.14}}, {"fermi_level": "mid-gap", "reaction": "F_O(+1) + H_i(+1) → F_O–H_i(+2)", "binding_eV": {"HSE06": -0.14}}, {"fermi_level": "the conduction band's bottom", "reaction": "F_O(-1) + H_i(-1) → F_O–H_i(-2)", "binding_eV": {"HSE06": 0.56}}], "between_neutral_defects_in_HSE06": {"binding_eV": {"HSE06": 3.29}, "with_their_carriers_in_the_crystal": []}}, "stable_charges_in_HSE06": [2, 0, -2], "charge_transition_levels": [{"transition": "(+2/0)", "above_valence_band_eV": {"HSE06": 3.77, "PBE0": 4.15, "r2SCAN": 2.96, "r2SCAN_in_the_large_cell": 2.96}, "below_conduction_band_in_HSE06_eV": 1.92}, {"transition": "(0/-2)", "above_valence_band_eV": {"HSE06": 5.52, "PBE0": 5.92, "r2SCAN": 4.71, "r2SCAN_in_the_large_cell": 4.72}, "below_conduction_band_in_HSE06_eV": 0.16}], "levels_of_metastable_charges_between": [{"transition": "(+2/+1)", "above_valence_band_eV": {"HSE06": 5.3, "r2SCAN": 4.33}, "below_conduction_band_in_HSE06_eV": 0.39}, {"transition": "(+1/0)", "above_valence_band_eV": {"HSE06": 2.23, "r2SCAN": 1.59}, "below_conduction_band_in_HSE06_eV": 3.45}, {"transition": "(0/-1)", "above_valence_band_eV": {"HSE06": 5.64, "r2SCAN": 4.78}, "below_conduction_band_in_HSE06_eV": 0.05}, {"transition": "(-1/-2)", "above_valence_band_eV": {"HSE06": 5.41, "r2SCAN": 4.65}, "below_conduction_band_in_HSE06_eV": 0.28}], "parts_alone": {"F_O": {"stable_charges_in_HSE06": [1, 0, -1], "charge_transition_levels": [{"transition": "(+1/0)", "above_valence_band_eV": {"HSE06": 5.53, "PBE0": 5.93}, "below_conduction_band_in_HSE06_eV": 0.16}, {"transition": "(0/-1)", "above_valence_band_eV": {"HSE06": 5.65, "PBE0": 6.05}, "below_conduction_band_in_HSE06_eV": 0.04}]}, "H_i": {"stable_charges_in_HSE06": [1, -1], "charge_transition_levels": [{"transition": "(+1/-1)", "above_valence_band_eV": {"HSE06": 4.05, "PBE0": 4.44, "r2SCAN": 3.25, "r2SCAN_in_the_large_cell": 3.24}, "below_conduction_band_in_HSE06_eV": 1.63}], "levels_of_metastable_charges_between": [{"transition": "(+1/0)", "above_valence_band_eV": {"HSE06": 5.44, "r2SCAN": 4.51}, "below_conduction_band_in_HSE06_eV": 0.25}, {"transition": "(0/-1)", "above_valence_band_eV": {"HSE06": 2.67, "r2SCAN": 1.98}, "below_conduction_band_in_HSE06_eV": 3.02}]}}, "states": [{"method": "HSE06", "charge": 2, "stable_for_fermi_levels_eV": [0.0, 3.77], "net_spin_μB": 0, "structure": "One H lies between the sites, with 1 O at 0.97 Å. One F lies on a 3-fold site of O, with 3 Hf at 2.16 to 2.28 Å and 6 O at 2.48 to 2.78 Å. Those two atoms are 3.09 Å apart.", "energy_eV": {"HSE06": -262.695}, "of_which_Kumagai_Oba_correction_eV": 0.378, "nearest_atoms": ["H -0.24 -0.42 -1.47", "F 0.24 0.42 1.47", "O 0.12 -1.18 -1.97", "O 0.71 1.19 -1.06", "Hf -1.56 -0.74 1.24", "Hf 1.55 2.02 0.73", "Hf 1.06 -0.29 3.47", "O -1.62 0.87 -2.79", "Hf 2.07 -0.19 -1.83", "O 2.50 0.88 2.38", "O -2.05 0.76 -0.19", "O -0.68 -1.31 3.08", "Hf -0.57 -0.63 -4.05", "O -0.27 -2.14 0.50", "Hf -1.06 -2.92 -1.35", "O -2.06 -1.80 -3.00", "O -0.23 2.97 0.52", "O 1.18 0.42 -3.69", "O -0.12 1.25 4.08", "Hf -0.99 2.36 -1.39", "O -2.60 -1.74 -0.40", "O -2.50 0.85 2.42", "O 2.09 -1.77 2.20"], "next_state_found": {"method": "HSE06", "higher_by_eV": {"HSE06": 0.02}, "net_spin_μB": 0, "structure": "One F lies on a 3-fold site of O, with 3 Hf at 2.15 to 2.31 Å, 6 O at 2.47 to 2.76 Å and 1 H at 2.71 Å. One H lies between the sites, with 1 O at 0.97 Å. Those two atoms are 2.71 Å apart."}}, {"method": "HSE06", "charge": 1, "stable_for_fermi_levels_eV": null, "net_spin_μB": 1, "structure": "One H lies between the sites, with 1 O at 0.98 Å. One F lies on a 3-fold site of O, with 3 Hf at 2.15 to 2.26 Å and 5 O at 2.47 to 2.76 Å. Those two atoms are 3.08 Å apart. Its largest moments, in μB, are 0.29 on Hf.", "energy_eV": {"HSE06": -257.393}, "of_which_Kumagai_Oba_correction_eV": 0.117}, {"method": "HSE06", "charge": 0, "stable_for_fermi_levels_eV": [3.77, 5.52], "net_spin_μB": 0, "structure": "One F lies 0.47 Å from a 3-fold site of O, with 1 H at 2.13 Å, 3 Hf at 2.15 to 2.28 Å and 5 O at 2.52 to 2.64 Å. One H lies between the sites, with 2 Hf at 2.00 to 2.07 Å, 1 F at 2.13 Å and 3 O at 2.18 to 2.26 Å. Those two atoms are 2.13 Å apart.", "energy_eV": {"HSE06": -255.161}, "of_which_Kumagai_Oba_correction_eV": 0, "nearest_atoms": ["F 0.68 -0.39 -0.72", "H -0.68 0.39 0.72", "Hf -0.84 -1.57 0.34", "Hf -1.21 0.54 2.71", "Hf 2.22 1.04 -0.23", "O -2.57 -0.57 1.23", "O -1.94 2.08 1.42", "O -0.14 -1.16 2.27", "Hf -0.38 0.59 -2.49", "O 0.82 -0.91 -3.18", "O 1.35 1.63 -2.08", "Hf -2.96 0.96 -0.20", "O -1.81 -0.54 -1.40", "O 0.91 -2.67 0.52", "O 0.94 2.45 0.47", "O 3.22 -0.55 -1.45", "O -1.40 2.09 -1.22", "O 2.73 -0.47 1.17", "O 0.52 1.60 3.05"], "next_state_found": {"method": "HSE06", "higher_by_eV": {"HSE06": 0.1}, "net_spin_μB": 0, "structure": "One F lies on a 3-fold site of O, with 3 Hf at 2.13 to 2.37 Å and 6 O at 2.48 to 2.76 Å. One H lies between the sites, with 2 Hf at 1.94 to 2.01 Å and 4 O at 2.13 to 2.25 Å. Those two atoms are 4.04 Å apart."}}, {"method": "HSE06", "charge": -1, "stable_for_fermi_levels_eV": null, "net_spin_μB": 1, "structure": "One F lies 0.51 Å from a 3-fold site of O, with 1 H at 2.15 Å, 3 Hf at 2.18 to 2.27 Å and 6 O at 2.50 to 2.74 Å. One H lies between the sites, with 2 Hf at 2.00 to 2.05 Å, 1 F at 2.15 Å and 3 O at 2.21 to 2.25 Å. Those two atoms are 2.15 Å apart. Its largest moments, in μB, are 0.23 on Hf and 0.20 on Hf.", "energy_eV": {"HSE06": -249.522}, "of_which_Kumagai_Oba_correction_eV": 0.059}, {"method": "HSE06", "charge": -2, "stable_for_fermi_levels_eV": [5.52, 5.69], "net_spin_μB": 0, "structure": "One F lies between the sites, with 3 Hf at 2.08 to 2.34 Å, 1 H at 2.29 Å and 6 O at 2.40 to 2.68 Å. One H lies between the sites, with 3 Hf at 1.93 to 2.02 Å, 3 O at 2.16 to 2.31 Å and 1 F at 2.29 Å. A 4-fold site of O is empty, 1.38 Å from the F and 1.36 Å from the H. Those two atoms are 2.29 Å apart.", "energy_eV": {"HSE06": -244.114}, "of_which_Kumagai_Oba_correction_eV": 0.316, "nearest_atoms": ["F -1.02 -0.27 0.51", "H 1.03 -0.24 -0.51", "Hf 1.53 1.59 -0.86", "Hf -0.61 -0.98 -1.40", "Hf 1.06 -0.47 1.50", "Hf -1.04 1.98 1.18", "O 0.50 -2.18 0.26", "O 2.86 0.20 -1.80", "O 2.46 0.91 0.89", "O 0.40 0.59 -2.58", "O -0.48 0.59 2.69", "O -2.95 1.10 1.00", "O -2.38 -1.74 2.02", "O -2.37 0.12 -1.70", "O 0.94 -2.09 -2.40", "O -1.82 -2.52 -0.71", "O 0.52 3.28 0.18", "O -1.77 2.63 -0.72", "Hf -1.11 -3.12 1.21"], "next_state_found": {"method": "HSE06", "higher_by_eV": {"HSE06": 0.15}, "net_spin_μB": 0, "structure": "One F lies between the sites, with 4 Hf at 2.07 to 2.77 Å, 1 H at 2.17 Å and 5 O at 2.32 to 2.53 Å. One H lies between the sites, with 3 Hf at 1.98 to 2.18 Å, 1 F at 2.17 Å and 2 O at 2.33 to 2.37 Å. A 4-fold site of O is empty, 1.65 Å from the F and 0.84 Å from the H. Those two atoms are 2.17 Å apart."}}, {"method": "HSE06", "charge": -3, "stable_for_fermi_levels_eV": null, "net_spin_μB": 1, "structure": "One F lies between the sites, with 4 Hf at 2.09 to 2.73 Å, 1 H at 2.19 Å and 5 O at 2.36 to 2.61 Å. One H lies between the sites, with 3 Hf at 1.96 to 2.15 Å, 1 F at 2.19 Å and 2 O at 2.28 to 2.30 Å. A 4-fold site of O is empty, 1.51 Å from the F and 1.08 Å from the H. Those two atoms are 2.19 Å apart. Its largest moments, in μB, are 0.22 on Hf, 0.13 on Hf, 0.13 on Hf and 0.10 on Hf.", "energy_eV": {"HSE06": -238.324}, "of_which_Kumagai_Oba_correction_eV": 0.717}, {"method": "HSE06", "charge": -4, "stable_for_fermi_levels_eV": null, "net_spin_μB": 0, "structure": "One F lies between the sites, with 4 Hf at 2.10 to 2.73 Å, 1 H at 2.18 Å and 5 O at 2.38 to 2.61 Å. One H lies between the sites, with 3 Hf at 1.93 to 2.14 Å, 1 F at 2.18 Å and 2 O at 2.28 to 2.30 Å. A 4-fold site of O is empty, 1.51 Å from the F and 1.08 Å from the H. Those two atoms are 2.18 Å apart.", "energy_eV": {"HSE06": -232.484}, "of_which_Kumagai_Oba_correction_eV": 1.302}, {"method": "HSE06", "charge": -5, "stable_for_fermi_levels_eV": null, "net_spin_μB": 1, "structure": "One H lies between the sites, with 3 Hf at 1.95 to 2.08 Å and 1 F at 2.21 Å. One F lies between the sites, with 3 Hf at 2.14 to 2.56 Å, 1 H at 2.21 Å and 6 O at 2.28 to 2.72 Å. A 4-fold site of O is empty, 1.12 Å from the H and 3.28 Å from the F. Those two atoms are 2.21 Å apart. Its largest moments, in μB, are 0.23 on Hf, 0.17 on Hf and 0.14 on Hf.", "energy_eV": {"HSE06": -225.568}, "of_which_Kumagai_Oba_correction_eV": 1.999}, {"method": "HSE06", "charge": -6, "stable_for_fermi_levels_eV": null, "net_spin_μB": 0, "structure": "One H lies between the sites, with 3 Hf at 1.94 to 2.10 Å and 1 F at 2.21 Å. One F lies between the sites, with 3 Hf at 2.14 to 2.54 Å, 1 H at 2.21 Å and 6 O at 2.28 to 2.73 Å. A 4-fold site of O is empty, 1.09 Å from the H and 3.26 Å from the F. Those two atoms are 2.21 Å apart.", "energy_eV": {"HSE06": -219.26}, "of_which_Kumagai_Oba_correction_eV": 2.923}], "search": {"charges_tried": [-6, -5, -4, -3, -2, -1, 0, 1, 2], "r2SCAN_relaxations_in_the_small_cell": 653, "r2SCAN_relaxations_in_the_main_cell": 59, "HSE06_relaxations": 34}, "host_crystal": {"lattice": "relaxed in r²SCAN", "primitive_cell_Å": ["5.1140 0.0000 -0.0063", "0.0000 5.1815 0.0000", "-0.8642 0.0000 5.2243"], "atoms_Å": ["Hf 0.8923 0.2168 1.5230", "Hf 3.3574 4.9648 3.6950", "Hf 3.7896 2.8075 1.0828", "Hf 0.4602 2.3740 4.1351", "O -0.1845 3.8465 2.7241", "O 4.4343 1.3350 2.4938", "O 4.0022 1.2557 5.1060", "O 0.2476 3.9258 0.1120", "O 1.6318 0.8613 3.4243", "O 2.6180 4.3202 1.7937", "O 2.1859 3.4521 4.4058", "O 2.0639 1.7294 0.8121"], "static_permittivity_in_r2SCAN_xx_yy_zz": [19.8, 18.3, 15.0], "supercells": {"small": {"atoms": 96, "nearest_image_Å": 10.6}, "main": {"atoms": 144, "nearest_image_Å": 12.4, "matrix": [[-1, 2, -1], [1, 2, 1], [2, -1, -1]], "k_point": [0.23, -0.23, -0.208]}, "large": {"atoms": 288, "nearest_image_Å": 15.9}}}, "notes_on_the_results": {"notes_with_values_in_HSE06_unless_they_name_another_method": ["As the cell gives it, F_O would also take the charge -2 within 0.3 eV of the conduction band. That isn't counted, as those electrons may be the host's own, and so may those of any level as near to that band.", "In HSE06 the host traps a hole by itself, 0.10 eV from the band's edge, so a further one that a defect holds no more than 0.05 eV deeper isn't counted."]}, "run_times": ["search of many r²SCAN relaxations, four at a time, in the small cell, 13 runs (96 to 97 atoms): 2,049 to 6,021 s each on 16 vCPUs (AMD EPYC).", "r²SCAN relaxation, in the main cell, 60 runs: 79 to 896 s each on 8 vCPUs (AMD EPYC, Intel Xeon).", "HSE06 band edges, in the primitive cell (12 atoms): 17 s on 32 vCPUs (AMD EPYC).", "r²SCAN band edges, in the primitive cell, 2 runs (12 atoms): 8 to 42 s each on 32 vCPUs (AMD EPYC).", "HSE06 relaxation, in the main cell, 35 runs: 7 to 30 s each on one H100.", "r²SCAN relaxation, in the large cell: 94 s on 32 vCPUs (AMD EPYC).", "r²SCAN relaxation, in the large cell, 5 runs: 7 to 14 s each on one H100.", "PBE0 relaxation, in the main cell, 6 runs: 6 to 11 s each on one H100.", "PBE0 band edges, in the primitive cell (12 atoms): 15 s on 32 vCPUs (AMD EPYC)."]}